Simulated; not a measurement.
{"formula": "Cu3PSe2S2", "space_group": "Pmn2_1", "property": "lattice thermal conductivity", "of": {"temperature_K": 300}, "method": {"name": "the phonons' Boltzmann equation with three-phonon, four-phonon and isotope scattering, and wave-like tunnelling between branches, on forces from r²SCAN", "program": "The DFT code, phono3py 4.13 and FourPhonon 1.3, with our own scripts for the force constants", "known_error": "In our test of r²SCAN near 300 K on 44 crystals that are bonded in three dimensions, it lay typically 13% above single crystals' measured values and 50% above polycrystals', and one in ten was off by a factor of 2."}, "notes": ["Se and S are ordered here on sites with like surroundings, over which a real sample may mix them at random. The conductivity is the ordered model's. Scattering by disorder is left out, so the disordered alloy's may be several times lower, above all where it mixes unlike masses.", "The conductivity is a mean over directions, for the perfect lattice as it is at 0 K, whether or not that survives to this temperature.", "The force constants were fitted to the forces in 86 randomly displaced supercells, with Born charges found by perturbation theory with r²SCAN.", "The strongest bonds set the cubic forces' share, which says little of a loosely held atom.", "The carriers' medians are weighted by the heat that each mode carries, and that of the free path needn't be the product of the other two. These medians follow whichever modes still carry the heat, so more scattering can raise them.", "Branches are counted from the lowest at each wavevector.", "The phonons' mesh has 441 wavevectors, and a listed mode's share of the heat is that of all its equivalent wavevectors together. The modes nearest Γ also stand for the longer waves that the mesh misses, so their shares, and those of the lowest frequencies, depend on the mesh.", "Tunnelling between branches is in the conductivity, and is left out of the shares of the heat and of the medians.", "An element's sites are numbered in the order in which the structure lists them.", "Wavevectors q are in the reciprocal axes of the conventional cell.", "The remaining notes are on the crystal's structure and ground state.", "r²SCAN puts Cu's and Ag's filled d levels too high, so such a compound's gap is typically 0.6 to 1.1 eV too narrow, and can close."], "values": {"conductivity_W_per_m_K": 2.6, "conductivity_by_axis_W_per_m_K": {"a": 2.7, "b": 2.2, "c": 3.0}, "isotopically_pure_conductivity_W_per_m_K": 2.6, "conductivity_in_100_nm_grains_W_per_m_K": 1.4, "conductivity_by_axis_within_one_100_nm_grain_W_per_m_K": {"a": 1.5, "b": 1.1, "c": 1.5}, "frequency_below_which_heat_is_carried_in_100_nm_grains_cm-1": {"50%": 42, "90%": 86}, "percent_of_heat_by_the_lowest_three_branches_in_100_nm_grains": 81, "lattice_thermal_diffusivity_mm2_per_s": 1.3, "isochoric_heat_capacity_MJ_per_m3_K": 2.02, "heat_carriers": {"median_free_path_nm": 95, "median_speed_km_per_s": 2.4, "median_lifetime_ps": 25, "percent_of_heat_capacity_that_carries_half_the_heat": 0.23}, "frequency_below_which_heat_is_carried_cm-1": {"50%": 35, "90%": 59}, "percent_of_heat_by_frequency_cm-1": {"0 to 20": 20, "20 to 30": 15, "30 to 40": 25, "40 to 50": 23, "50 to 60": 7, "60 to 70": 2, "70 to 80": 2, "80 to 90": 1, "over 90": 5}, "percent_of_heat_by_branch": {"1": 30, "2": 33, "3": 26, "4": 1, "5": 1, "6": 1, "7 to 48": 8}, "modes_that_carry_the_most_heat": [{"branch": 3, "at": "q = (0, 0, 1/9)", "equivalent_wavevectors": 2, "frequency_cm-1": 34, "speed_km_per_s": 5.5, "lifetime_ps": 44, "percent_of_heat": 5.3}, {"branch": 2, "at": "q = (0, 0, 1/9)", "equivalent_wavevectors": 2, "frequency_cm-1": 14, "speed_km_per_s": 2.4, "lifetime_ps": 210, "percent_of_heat": 4.8}, {"branch": 1, "at": "q = (1/7, 0, 0)", "equivalent_wavevectors": 2, "frequency_cm-1": 16, "speed_km_per_s": 2.4, "lifetime_ps": 150, "percent_of_heat": 3.9}, {"branch": 2, "at": "q = (1/7, 0, 0)", "equivalent_wavevectors": 2, "frequency_cm-1": 16, "speed_km_per_s": 2.5, "lifetime_ps": 140, "percent_of_heat": 3.9}, {"branch": 3, "at": "q = (1/7, 0, 1/9)", "equivalent_wavevectors": 4, "frequency_cm-1": 42, "speed_km_per_s": 4.4, "lifetime_ps": 26, "percent_of_heat": 3.8}, {"branch": 3, "at": "q = (1/7, 1/7, 0)", "equivalent_wavevectors": 4, "frequency_cm-1": 47, "speed_km_per_s": 4.2, "lifetime_ps": 25, "percent_of_heat": 3.8}, {"branch": 3, "at": "q = (0, 1/7, 0)", "equivalent_wavevectors": 2, "frequency_cm-1": 37, "speed_km_per_s": 4.8, "lifetime_ps": 30, "percent_of_heat": 3.7}, {"branch": 3, "at": "q = (0, 1/7, 1/9)", "equivalent_wavevectors": 4, "frequency_cm-1": 46, "speed_km_per_s": 4.4, "lifetime_ps": 22, "percent_of_heat": 3.5}], "heat_capacity_weighted_anharmonic_linewidth_percent_of_frequency": 3.5, "cubic_forces_at_classical_thermal_displacements_percent_of_harmonic": 24, "four_phonon_percent_of_heat_carrying_phonons_scattering": 11, "tunnelling_percent_of_conductivity": 5}, "structure": {"cell": {"a": 7.371, "b": 6.509, "c": 6.238}, "sites": [["Cu", "2a", 0, 0.1721, 0], ["Cu", "4b", 0.2476, 0.3406, 0.4621], ["P", "2a", 0, 0.8188, 0.492], ["Se", "2a", 0, 0.1435, 0.6127], ["Se", "2a", 0, 0.8241, 0.1311], ["S", "4b", 0.2348, 0.6623, 0.6016]], "relaxed_in": "r²SCAN", "starting_structure": "a calculated one from the Materials Project"}, "ground_state": {"method": "r²SCAN", "program": "dft", "energy_above_hull_meV_per_atom": 19, "magnetic_order": "none"}, "notes_on_the_results": {"notes": ["The conductivity would be 13% higher without four-phonon scattering, and unchanged in the relaxation-time approximation.", "Our own correction for the longest sound waves, which phono3py's mesh samples poorly, gives 21% of the conductivity.", "The grains' walls are taken to scatter every phonon. The conductivity in grains includes 0.13 W/(m K) of tunnelling, which was calculated again with the walls' scattering added to the modes' widths. The values by axis within one grain include tunnelling.", "Tunnelling isn't calculated again for the mean values without four-phonon scattering and with one isotope of each element, but is held at 0.13 W/(m K).", "By the fitted force constants, the lowest optical mode at Γ is 51 cm⁻¹, moving the atoms mostly along a, with 56% of its kinetic energy on Cu (56% on Cu2) and 43% on Se (23% on Se1 and 20% on Se2); and the lowest mode of the waves that double the cell, at q = (0, 1/2, 0), is 42 cm⁻¹, moving the atoms mostly along a, with 59% of its kinetic energy on Cu (52% on Cu2) and 36% on Se (25% on Se1 and 11% on Se2). A mode can be low because its atoms are heavy, so these shares needn't show which atom is held most loosely.", "A separate calculation of its harmonic spectrum, by frozen waves, found no imaginary mode at its own wavevectors."]}, "run_times": {"this_property": ["Drawing of randomly displaced supercells: 2 s on 4 vCPUs (AMD EPYC).", "r²SCAN single point, 90 runs: from 8 s (64 atoms, 4 k-points) to 47 s (80 atoms, 9 k-points) on 16 vCPUs, summing to 33 min.", "r²SCAN DFPT permittivity and Born charges with their ground state (16 atoms, 96 k-points, 504-point k-mesh for the density and further k-points of its own for the field's response): 3.9 min on 16 vCPUs (AMD EPYC).", "phono3py and FourPhonon, phonon Boltzmann transport with three-phonon scattering and randomly sampled four-phonon processes, after a fit of force constants to given forces (16 atoms, 441 three-phonon q-points): 2.7 min on 16 vCPUs (AMD EPYC).", "Together these used 10 vCPU-hours."]}}